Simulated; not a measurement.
{"formula": "Li2ZnCl4", "space_group": "Pnma", "property": "refractive index and optical absorption", "method": {"name": "r²SCAN by independent particles, moved to HSE06's gap, without excitons, local fields, phonons or spin–orbit coupling", "program": "dft", "known_error": "In our tests on 54 crystals with direct gaps over 1.2 eV, it missed the refractive index measured below the gap by 3% on average, while Abbe numbers were about a quarter too high, and absorption near the edge was often only half the measured."}, "notes": ["The onsets rest on HSE06's gap, which is too narrow in such halides, and leave out excitons, which lower a real edge and so take back part of that error. In our tests on five, that gap lay from 1.5 eV under the measured edge of absorption to 0.3 above it.", "The remaining notes are on the crystal's structure and ground state.", "The gap of a halide in r²SCAN is typically 25 to 35% too narrow, by our tests."], "values": {"refractive_index_at_long_wavelengths": 1.71, "electronic_permittivity": 2.93, "refractive_index_at_589_nm": 1.73, "refractive_index_at_589_nm_by_polarisation": {"along a": 1.72, "along b": 1.73, "along c": 1.75}, "birefringence_at_long_wavelengths": 0.029, "birefringence_at_589_nm": 0.031, "abbe_number": 48, "onset_of_direct_absorption_at_1_per_μm_eV": 6.31, "onset_above_band_gap_eV": 0.03, "onset_of_direct_absorption_at_10_per_μm_eV": 6.76, "direct_absorption_at_589_nm_per_μm": 0, "efficiency_of_an_ideal_solar_cell_0.5_μm_thick_by_direct_absorption_percent": 0.0}, "structure": {"cell": {"a": 12.722, "b": 7.383, "c": 6.082}, "sites": [["Li", "4a", 0, 0, 0], ["Li", "4c", 0.2311, 0.25, 0.4943], ["Zn", "4c", 0.4113, 0.25, 0.9166], ["Cl", "4c", 0.074, 0.25, 0.7462], ["Cl", "4c", 0.411, 0.25, 0.2837], ["Cl", "8d", 0.1657, 0.5071, 0.2509]], "relaxed_in": "r²SCAN", "starting_structure": "a measured one from the Crystallography Open Database"}, "ground_state": {"method": "r²SCAN", "program": "dft", "energy_above_hull_meV_per_atom": 0, "magnetic_order": "none"}, "notes_on_the_results": {"notes": ["Every transition is moved up by 0.84 eV, which makes the least direct gap 6.27 eV, as in HSE06. That is also its band gap.", "The transition across r²SCAN's least direct gap, at Γ, is allowed: its Kane energy 2|p|²/m is 2.12 eV, as a mean over polarisations (6.3 along a, 0.00 along b and 0.00 along c). Another strong transition lies only 0.07 eV higher, and isn't counted.", "Some polarisation reaches 1 per μm at 6.28 eV, and at 6.37 eV all of them do, a spread of 0.09 eV. By axis, it is first reached at 6.28 eV along a, 6.31 eV along b and 6.37 eV along c.", "Up to 13 eV, the mean ε₂, smoothed by 0.1 eV, has peaks of 2.9 at 7.9 eV, 5.3 at 10.3 eV and 5.8 at 12.2 eV."]}, "run_times": {"this_property": ["HSE06 single point with band energies (28 atoms, 12 k-points, bands at 6 k-points): 26 s on 16 vCPUs (AMD EPYC).", "r²SCAN single point with independent-particle optics (28 atoms, 36 k-points, 18-point k-mesh for the optics, 201 bands, k·p interpolation between the k-points): 1.7 min on 4 vCPUs (AMD EPYC).", "r²SCAN single point with independent-particle optics (28 atoms, 36 k-points, 1 k-point for the optics, 64 empty bands): 33 s on 4 vCPUs (AMD EPYC).", "Together these used 16 vCPU-minutes."]}}